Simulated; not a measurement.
{"formula": "CsSbH2Cl8", "space_group": "P-1", "property": "point defect", "of": {"defect": "interstitial Cl"}, "method": {"name": "r²SCAN+rVV10 supercell at one k-point, searched from several starting structures in PBEsol, corrected for its size, and set against HSE06's band edges", "program": "VASP 6.6.1, with our DFT code for the band edges and the permittivity, and pydefect 0.10.1 for the correction"}, "notes": ["Charges from +1 to −1 were calculated, in a supercell of 48 atoms whose images lie 10.8 Å apart. There, at one mean-value k-point, away from Γ, VASP relaxed nine defect structures with PBEsol, and then, with r²SCAN+rVV10, the best at each charge that the defect held. A relaxation stops, often at its first step in the second functional, once it is predicted to gain under 4 meV more in the first or 8 meV in the second, and that gain is counted. One that runs out of steps may have up to 50 meV left. The size correction (after Kumagai and Oba) uses a static permittivity of 4.1 to 5.5 by axis.", "Each charge's spin was chosen at a k-point that splits degenerate levels, and in PBEsol unless another came close there, so a higher one may be the true one. Only its likeliest places were calculated, so a lower one may have been missed. Only the nearest neighbours are listed, so longer bonds may be left out.", "The remaining notes are on the crystal's structure and ground state.", "The gap of a halide in r²SCAN+rVV10 is typically 25 to 35% too narrow, by our tests."], "caution": "Some of these results are doubtful; see the notes after them.", "values": {"stable_charges": null, "transition_levels": null, "formation_energy_with_fermi_level_at_valence_band_top_eV": null, "formation_energy_with_fermi_level_in_mid_gap_eV": null}, "structure": {"cell": {"a": 6.291, "b": 6.366, "c": 8.009, "alpha": 75.46, "beta": 82.4, "gamma": 81.78}, "sites": [["Cs", "1a", 0, 0, 0], ["Sb", "1g", 0, 0.5, 0.5], ["H", "2i", 0.3918, 0.1917, 0.2722], ["Cl", "2i", 0.1089, 0.5453, 0.7629], ["Cl", "2i", 0.2154, 0.1492, 0.5417], ["Cl", "2i", 0.3016, 0.6706, 0.3413], ["Cl", "2i", 0.4527, 0.2182, 0.1073]], "relaxed_in": "r²SCAN+rVV10", "starting_structure": "a calculated one from the Alexandria database"}, "ground_state": {"method": "r²SCAN+rVV10", "program": "our DFT code", "energy_above_hull_meV_per_atom": 10, "magnetic_order": "none"}, "notes_on_the_results": {"notes": ["The band edges are HSE06's, by our DFT code, 3.4 eV apart. Aligned by the mean electrostatic potential, HSE06's valence-band top lies 0.62 eV below r²SCAN+rVV10's, and its conduction-band bottom 0.31 eV above r²SCAN+rVV10's, whose gap is 2.46 eV with the supercell's settings. These values leave out spin–orbit coupling, which hardly changes the ground state's gap. Unless it is said below, a deep level stays put while those edges move, so its depth changes by that edge's shift.", "The defect's levels aren't settled, since at a charge of −1 the whole cell rearranged. Started from the same rearrangement, the perfect supercell gains nothing that matters in PBEsol, so the rearrangement is the defect's own, and reaches too far for this cell.", "The study goes on without counting those runs of the defect, so none of the numbers below is settled. As the Fermi level rises through the gap, the defect's charge goes from +1 to 0, then −1. (+1/0) lies 2.17 eV above the valence-band top and 1.22 eV below the conduction-band bottom. (0/−1) lies 2.93 eV above the valence-band top and 0.46 eV below the conduction-band bottom.", "At a charge of −1, it has 2 Cl at 2.14 to 2.50 Å, and one Cl atom has moved 1.2 Å away from it. At a charge of 0, with one unpaired electron and 85% of the atoms' spin on one Sb and four Cl, it has 2 Cl at 2.10 to 2.49 Å. At a charge of +1, it has 2 Cl at 2.24 to 2.29 Å.", "Formation energy, not settled: 1.53 eV with the Fermi level in mid-gap (−0.17 eV at the valence-band top and 1.54 eV at the conduction-band bottom), with a chemical potential, counted from the element at 0 K, of −0.55 eV for Cl, in equilibrium with H₂ gas at 1000 K and 1 bar and solid HCl from the Materials Project. By these energies the crystal can't form from Cl₂ and H₂ at 1000 K and 1 bar (−1.20 eV for Cl and −0.71 eV for H), so, of the growths that its competing phases allow, the one that needs the least of those gases is taken, whether or not it is the best. Under the conditions that favour it least, it costs 0.28 eV more. Where the energy is below zero, the defect would form until it had moved the Fermi level. These energies put the crystal 10 meV per atom above its competing phases of other formulas, which is within the functional's error, so it is taken as level with them, which narrows the chemical potentials' range or fixes them.", "At a charge of −1 the defect can capture a hole from the valence-band top, which frees 2.93 eV. Its luminescence isn't settled, since its levels aren't, so these numbers are only for information. The atoms then rearrange, by 43.7 amu^½ Å in mass-weighted distance, and give 1.07 eV to phonons, so the emission peaks at 1.86 eV. Of that relaxation, 0.23 eV is the correction for the cell's size, mostly for the ions' polarisation beyond it. The motion and its forces are only those within the cell. An atom moves by 1.5 Å or more, so that distance is too long if a like site lies nearer. By the forces that set off that motion, the phonons' mean energy is 31 meV, and so the Huang–Rhys factor is 34. That makes the band 0.43 eV wide at half its height in the cold, and 0.59 eV at 300 K. The two states' parabolas cross 0.81 eV up, which is the classical barrier to capture without light. Any error in HSE06's gap passes into these energies.", "At a charge of −1 at least one starting structure didn't settle, or rearranged the whole cell, and is left out.", "These further numbers aren't settled. Another state at a charge of −1 isn't counted, since the whole cell rearranged. If it is counted, then by r²SCAN+rVV10's own states, at +1, 0 and −1, (0/−1) lies 1.19 eV below the conduction-band bottom."], "on_the_method": {"known_error": "This sort of defect wasn't checked systematically, but donors' levels deeper than 0.1 eV were 0.4 eV from measured ones on average, and anion vacancies' 0.6 eV; formation energies were 0.5 eV off for Schottky and Frenkel pairs, nearly all in halides, and a like calculation of neutral oxygen vacancies was 0.8 eV off."}}, "run_times": {"this_property": ["Our DFT code, r²SCAN single point (12 atoms, 45 k-points): 7 s on 4 vCPUs (AMD EPYC).", "Our DFT code, r²SCAN single point (12 atoms, 144 k-points): 7 s on 16 vCPUs (AMD EPYC).", "Our DFT code, r²SCAN single point with band energies, 2 runs (12 atoms, 45 k-points): 6 s (bands at 145 k-points) and 8 s (bands at 67 k-points) on 16 vCPUs.", "Our DFT code, r²SCAN single point with band energies, 2 runs (12 atoms): 24 s (45 k-points, bands at 30 k-points) and 31 s (75 k-points, bands at 4 k-points) on 4 vCPUs (Intel Xeon).", "Our DFT code, HSE06 single point with band energies (12 atoms, 45 k-points, bands at 6 k-points): 2.8 min on 16 vCPUs (Intel Xeon).", "Our DFT code, r²SCAN DFPT Γ-point phonons, permittivity and Born charges with their ground state (12 atoms, 60 k-points, further k-points of its own for the field's response): 40 s on 16 vCPUs (AMD EPYC).", "pydefect, finite-size charge corrections, 11 runs: 2 to 3 s each on 4 vCPUs (AMD EPYC), summing to 29 s.", "Its runs, timed or not, include those on the perfect crystal, and any on an element, but not those behind its hull of competing phases."]}}